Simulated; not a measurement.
{"formula": "Cr2Pd3Pt3", "space_group": "Pmmm", "property": "relaxed structure and formation energy", "method": {"name": "r²SCAN", "program": "dft", "known_error": "On magnetic metals in our tests, it missed measured formation enthalpies by 0.08 eV per atom and volumes by 2% on average. Its competing phases and elements may have used any of our builds. Put on one zero, their energies agreed within 0.13 meV per atom in nine of ten, but about one magnetic run in fifty ended in another state."}, "notes": ["A learned potential took the relaxation's first steps, and DFT finished it. No distortion of lower symmetry was looked for, except any that an order of spins or orbitals brings, so the crystal may be unstable against one.", "The values with spin–orbit coupling rest on a further run, with no atom moved and the spins started along c. All the others leave it out.", "The hull is built from a list of measured and predicted phases of these elements, in the same method. Most of those were relaxed by a learned potential and then loosely by DFT, which in a few left the potential's cell as it was.", "In our tests the cohesive energies of 22 transition metals missed by 0.4 eV per atom on average, and a compound carries its elements' errors in proportion.", "The states at the Fermi level are averaged over about 0.1 eV.", "A label such as Pd1 counts that element's sites, in the structure's order.", "The formation energy is relative to antiferromagnetic bcc Cr, fcc Pd (ferromagnetic in r²SCAN, unlike the real metal; the moments lower that metal by about 10 meV per Pd atom) and fcc Pt.", "r²SCAN puts the magnetic metals Cr, Fe and Co too low in energy beside many of their compounds, so one that has been made can seem unstable, most of all where that element is among its competing phases. In our tests, the formation energies of CoSb, Co₂P, Zr₂Co, HfCo₂, FeGe, FeSi and Cr₃Si lay about 0.1 to 0.2 eV per atom above measured ones, but those of Pt's alloys with Cr or Fe (CrPt₃, FePt, FePt₃ and Fe₃Pt) lay about as far below.", "r²SCAN can give a metal moments that are too large, or that the real one lacks, and can choose the wrong order."], "values": {"formation_energy_eV_per_atom": -0.258, "energy_above_hull_meV_per_atom": 25, "cohesive_energy_eV_per_atom": 4.8, "band_gap_eV": 0.0, "states_at_fermi_level_per_eV_per_atom": 1.27, "unenhanced_sommerfeld_coefficient_mJ_per_K2_per_mol_of_atoms": 2.98, "density_g_per_cm3": 14.13, "volume_Å3_per_atom": 14.81, "magnetic_order": "antiferromagnetic", "kind_of_order_is_decided_in_this_method": true, "net_moment_μB_per_formula_unit": 0.0, "formation_energy_with_spin_orbit_eV_per_atom": -0.252, "band_gap_with_spin_orbit_eV": 0.0, "states_at_fermi_level_with_spin_orbit_per_eV_per_atom": 1.17, "dimensions_of_bonding": 3, "is_polar": false, "nearest_neighbours_Å": {"Cr–Pt": 2.75, "Pd–Pd": 2.75, "Pd–Pt": 2.75, "Pt–Pt": 2.75}, "neighbours": {"Cr": "6 Pt (4 at 2.75 and 2 at 2.76 Å) and 6 Pd (4 at 2.75 and 2 at 2.76 Å) [cuboctahedron]", "Pd1": "4 Pd at 2.75 Å, 4 Pt at 2.75 Å and 4 Cr at 2.76 Å [cuboctahedron]", "Pd2": "6 Pt (2 at 2.75, 2 at 2.76 and 2 at 2.77 Å), 2 Pd at 2.75 Å and 4 Cr at 2.75 Å [cuboctahedron]", "Pt1": "8 Pd at 2.75 Å and 4 Cr at 2.76 Å [cuboctahedron]", "Pt2": "4 Pt at 2.75 Å, 4 Cr at 2.75 Å and 4 Pd at 2.76 Å [cuboctahedron]", "Pt3": "4 Cr at 2.75 Å, 4 Pt at 2.75 Å and 4 Pd at 2.77 Å [cuboctahedron]"}, "shortest_distances_of_other_pairs_Å": {"Cr–Cr": 3.89}, "lowest_mixture_of_other_formulas": [{"formula": "CrPt2", "space_group": "I4/mmm", "share_of_atoms": 0.516, "formation_energy_eV_per_atom": -0.413, "structure_is_from": "our own calculations"}, {"formula": "CrPd8", "space_group": "I4/mmm", "share_of_atoms": 0.422, "formation_energy_eV_per_atom": -0.078, "structure_is_from": "OQMD"}, {"formula": "CrPt", "space_group": "P4/mmm", "share_of_atoms": 0.062, "formation_energy_eV_per_atom": -0.477, "structure_is_from": "the Materials Project"}], "energy_above_that_mixture_meV_per_atom": 18}, "structure": {"cell": {"a": 3.901, "b": 3.89, "c": 7.808}, "sites": [["Cr", "2q", 0, 0, 0.2508], ["Pd", "1e", 0, 0.5, 0], ["Pd", "2t", 0.5, 0.5, 0.2486], ["Pt", "1b", 0.5, 0, 0], ["Pt", "1d", 0.5, 0, 0.5], ["Pt", "1g", 0, 0.5, 0.5]], "relaxed_in": "r²SCAN", "before_relaxation": {"source": "a calculated one from the Alexandria database", "space_group": "Pmmm", "cell": {"a": 3.907, "b": 3.91, "c": 7.806}, "sites": [["Cr", "2q", 0, 0, 0.2513], ["Pd", "1e", 0, 0.5, 0], ["Pd", "2t", 0.5, 0.5, 0.2488], ["Pt", "1b", 0.5, 0, 0], ["Pt", "1d", 0.5, 0, 0.5], ["Pt", "1g", 0, 0.5, 0.5]]}}, "notes_on_the_results": {"notes": ["The crystal lies 25 meV per atom above another structure of this formula, one from our own calculations in space group P4/mmm. That structure has a formation energy of −0.283 eV per atom and 14.6 Å³ per atom, and is listed with 8 atoms in its primitive cell. On its own mesh of k-points, that structure's gap is zero in r²SCAN."]}, "run_times": {"relaxation_and_ground_state": ["The learned potential PET-OMat, first guess at the structure, which DFT may not use (8 atoms): 10 s on 4 vCPUs (AMD EPYC).", "r²SCAN single point, 6 runs (8 atoms, spin-polarised): from 14 s (72 k-points) to 27 s (392 k-points, light settings) on 4 vCPUs (AMD EPYC), summing to 2.0 min.", "r²SCAN single point, 16 runs (spin-polarised): from 11 s (16 atoms, 192 k-points, light settings) to 30 s (16 atoms, 392 k-points) on 16 vCPUs (AMD EPYC), summing to 3.9 min.", "r²SCAN relaxation, 3 runs (spin-polarised): from 18 s (8 atoms, 320 k-points, 5 steps) to 51 s (16 atoms, 392 k-points, 4 steps) on 16 vCPUs (AMD EPYC), summing to 98 s.", "r²SCAN single point with band energies (16 atoms, 392 k-points, bands at 154 k-points, spin-polarised): 50 s on 16 vCPUs (AMD EPYC).", "r²SCAN single point with density of states (16 atoms, 72 k-points, 576-point k-mesh for the density of states, spin-polarised): 34 s on 16 vCPUs (AMD EPYC).", "r²SCAN+SOC single point with density of states (16 atoms, 72 k-points, 576-point k-mesh for the density of states): 76 s on 16 vCPUs (AMD EPYC).", "Together these used 2.3 vCPU-hours."]}}